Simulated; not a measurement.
{"title": "CH₃* + H* → CH₄(g), at two neighbouring top atoms (Ga–CH₃ and Ga–H) on otherwise H-covered GaN(0001), strained by +3.0% in its plane", "sort": "recombinative desorption", "process": "epitaxy on GaN from the vapour, or its doping, pretreatment or contamination", "equation": "CH₃* + H* → CH₄(g)", "surface": "H-covered GaN(0001), strained by +3.0% in its plane: the face that ends in Ga. Three top atoms in four bear H, except at the reacting site. The site is two neighbouring top atoms (Ga and Ga), of which the first bears CH₃ and the second H. In the equation, * marks a group on the surface.", "series": [{"series": "recombinative desorption, as the strain changes (reaction: CH₃* + H* → CH₄(g); crystal: GaN; face: (0001); cover of the other sites: H; at two neighbouring top atoms (Ga–CH₃ and Ga–H), with one top atom in four uncovered)", "what_changes": "the strain", "here": "strained by +3.0% in its plane"}, {"series": "recombinative desorption, as the reaction changes (crystal: GaN; face: (0001); cover of the other sites: H; site: two neighbouring top atoms; strain: strained by +3.0% in its plane)", "what_changes": "the reaction", "here": "CH₃* + H* → CH₄(g), at two neighbouring top atoms (Ga–CH₃ and Ga–H), with one top atom in four uncovered"}], "method": {"slab": "The slab has 8 atomic layers, and was built, before its strain, at the bulk's r²SCAN+rVV10 lattice constants. Its lowest two layers are held, as is the underside's ending of H on three dangling bonds in four and BF₃ on the fourth. The top's reconstruction and cover were chosen, and weren't tested against others. For this record DFT relaxed all but the 45 held atoms of the slab's 129 (Ga₄₈B₃CH₂₀N₄₈F₉), in a periodic cell of 11.34 by 11.34 Å at 120° (1.11 nm²) that is 27.5 Å high.", "dft": "Plane-wave PAW DFT in our DFT code, with a cutoff of 570 eV (around which the plane waves fade out), a 2×2 mesh of k-points shifted from Γ by 0.5 and 0.5 of a step, Gaussian smearing of 0.02 eV and a dipole correction. Each gas is one molecule in a box, at the same cutoff. Structures were converged on r²SCAN+rVV10's own forces, to 0.03 eV/Å unless a doubt says otherwise, by our optimiser, in which a learned potential only chooses the next point. Each energy is then a single point with a search for lower electronic states, magnetic ones included. The values in HSE06-D3(BJ), rev-vdW-DF2 and RPBE are such single points on r²SCAN+rVV10's structures, and not those methods' own minima or saddles. RPBE has no dispersion term, so can put a state that dispersion binds, as it does a large adsorbed molecule, far too high.", "search": "Paths were searched with the potential PET-MAD (PET-MAD-S 1.6, learned from r²SCAN without spin), with D3(BJ) added. From 1 choice of reacting atoms it relaxed 96 poses with the bonds half made, tried to climb from 2 of them to saddles, and drove the bonds from 10 other starts, and found 10 paths, repeats included. One of the lowest paths was then tried in DFT. Each saddle has a negative curvature in DFT, and was followed down on both sides. A lower path, or another reaction altogether, may exist.", "zero_point_terms": "They are harmonic, from the vibrations of 12 atoms at and around the reacting bonds, with all the others held. Each is for r²SCAN+rVV10's own states, and needn't suit a method whose value is between others."}, "known_errors": ["This sort of step missed our check against measurements. Against 6 measured barriers to the desorption of H₂ from Si, Ge and diamond, and of HCl and HBr from Ge, with zero-point terms added and the lowest of our mechanisms for each, r²SCAN+rVV10 was off by 0.33 eV on average (15% of their mean size), and too high in 4. On the same structures the error was 0.34 eV (15%) in HSE06-D3(BJ), 0.43 eV (19%) in rev-vdW-DF2, 0.49 eV (21%) in RPBE. Of 8 differences over 0.3 eV between those cases, r²SCAN+rVV10 had the right sign in 8, and was off by 0.63 eV (39%) on average. Most of the references rest on desorption peaks with an assumed prefactor, and are uncertain by about 15%. The largest misses, on diamond, are each for one mechanism. ", "In 94 random steps of this kind, a second search with two to four times the tries found a path more than 0.1 eV lower, or one with no barrier, in 6, where barriers averaged 1.0 eV. Six slower ones hadn't ended, and neither search can find a mechanism that wasn't among its routes.", "On our structures, mostly of non-metals, VASP's single points repeated 133 of r²SCAN+rVV10's barriers to 0.008 eV on average (1% of their mean size), and 159 reaction energies to 0.012 eV (1%). A finer k-mesh moved such values by under 0.01 eV on average (under 1%), and by 0.17 eV at most.", "Energies are electronic ones, extrapolated to no smearing, with no zero-point, thermal or entropy terms and no spin–orbit coupling. They hold for this slab and coverage, and the slab's size wasn't varied for this case."], "reacting_bonds": {"site_and_mechanism": "the two groups join and leave", "bonds_to_form": ["C126–H125"], "bonds_to_break": ["Ga6–C126", "Ga3–H125"]}, "outcome": "One saddle was found on the path.", "values": [{"quantity": "barrier", "definition": "The energy of the saddle less that of the surface before the step.", "eV": {"r²SCAN+rVV10": 2.53, "HSE06-D3(BJ)": 2.62, "rev-vdW-DF2": 2.31, "RPBE": 2.36}, "agreement": "The slab's 3 methods with dispersion span 0.31 eV, or 12% of r²SCAN+rVV10's value.", "zero_point_term_to_add_eV": {"r²SCAN+rVV10": -0.08}}, {"quantity": "reverse barrier", "definition": "The energy of the saddle less that of the path's end.", "eV": {"r²SCAN+rVV10": 0.69, "HSE06-D3(BJ)": 0.76, "rev-vdW-DF2": 0.78, "RPBE": 0.88}, "agreement": "The slab's 3 methods with dispersion span 0.09 eV, or 13% of r²SCAN+rVV10's value.", "zero_point_term_to_add_eV": {"r²SCAN+rVV10": -0.13}}, {"quantity": "reaction energy", "definition": "The energy of the products apart less that of the surface before the step. It's negative where the step releases energy. The surface after is the lowest of 2 relaxed forms.", "eV": {"r²SCAN+rVV10": 2.14, "HSE06-D3(BJ)": 2.2, "rev-vdW-DF2": 1.74, "RPBE": 1.31}, "agreement": "The slab's 3 methods with dispersion agree on the sign, and span 0.46 eV, or 21% of r²SCAN+rVV10's value. RPBE, without dispersion, has the same sign as r²SCAN+rVV10.", "zero_point_term_to_add_eV": {"r²SCAN+rVV10": 0.01}}, {"quantity": "reaction energy before anything leaves", "definition": "The energy of the path's end less that of the surface before the step.", "eV": {"r²SCAN+rVV10": 1.84, "HSE06-D3(BJ)": 1.86, "rev-vdW-DF2": 1.53, "RPBE": 1.48}, "agreement": "The slab's 3 methods with dispersion agree on the sign, and span 0.33 eV, or 18% of r²SCAN+rVV10's value. RPBE, without dispersion, has the same sign as r²SCAN+rVV10.", "zero_point_term_to_add_eV": {"r²SCAN+rVV10": 0.05}}, {"quantity": "desorption energy of what leaves", "definition": "The energy of the products apart less that of the path's end. It includes the surface's relaxation afterwards, and no barrier to it was searched for.", "eV": {"r²SCAN+rVV10": 0.31, "HSE06-D3(BJ)": 0.33, "rev-vdW-DF2": 0.21, "RPBE": -0.17}, "agreement": "The slab's 3 methods with dispersion agree on the sign, and span 0.12 eV, or 39% of r²SCAN+rVV10's value. RPBE, without dispersion, has the opposite sign to r²SCAN+rVV10.", "zero_point_term_to_add_eV": {"r²SCAN+rVV10": -0.03}}], "rate_constants": {"about": "log₁₀ of rates in s⁻¹ over one saddle at one site, by harmonic transition-state theory. Each takes its method's energies, and r²SCAN+rVV10's quantum vibrations of the atoms that the zero-point terms cover, with those under 50 cm⁻¹ raised to that. The spread is that of the methods with dispersion. It isn't the whole error, since tunnelling, other paths, anharmonic motion and the other atoms' entropy are left out. None is given where a barrier is too low for the theory, or from a molecule that the method binds by under 3kT. They haven't been checked against measurements, and aren't rates of growth or etching.", "tables": [{"of": "From the surface before the step over the saddle.", "rates": [{"celsius": 700, "log10_per_second": {"r²SCAN+rVV10": 0.1, "HSE06-D3(BJ)": -0.4, "rev-vdW-DF2": 1.2, "RPBE": 0.9}, "spread_in_decades": 1.6}, {"celsius": 900, "log10_per_second": {"r²SCAN+rVV10": 2.3, "HSE06-D3(BJ)": 1.9, "rev-vdW-DF2": 3.2, "RPBE": 3.0}, "spread_in_decades": 1.3}, {"celsius": 1100, "log10_per_second": {"r²SCAN+rVV10": 3.8, "HSE06-D3(BJ)": 3.5, "rev-vdW-DF2": 4.6, "RPBE": 4.4}, "spread_in_decades": 1.1}]}, {"of": "Backwards from the path's end over the saddle. The molecule can desorb instead, so this doesn't rank gases by how readily they react.", "rates": [{"celsius": 700, "log10_per_second": {"r²SCAN+rVV10": 8.0, "HSE06-D3(BJ)": 7.7, "rev-vdW-DF2": null, "RPBE": null}}]}]}, "states": {"about": "All of these are r²SCAN+rVV10's, unless a key names another method. An atom's number is its place in the cell, and a bonded neighbour is any atom within about 1.3 times the sum of the covalent radii, which at a saddle can be a mere contact. Energies count from the surface before the step, with any arriving gas far away. An imaginary wavenumber is from DFT's curvature along a direction that the optimiser's model gave, so its size is a lower limit. Stiff vibrations are the harmonic ones above 1300 cm⁻¹, of the atoms around the reacting bonds alone. A slab's gap and edges are those of the whole thin slab at its k-points, surface states and underside included, so they aren't the material's own. Those points omit Γ, so they can overstate even the slab's gap, and serve only to compare states. Where a molecule has no bound empty level, its LUMO is a state of its box. The dipole is the whole cell's, and is positive where its positive end is on top.", "in_order": [{"state": "the surface before the step", "is": "a minimum", "energy_eV": 0.0, "lengths_Å": {"C126–H125": 3.36, "Ga6–C126": 1.96, "Ga3–H125": 1.55}, "stiff_vibrations_per_cm": [1443, 1447, 1984, 3031, 3105, 3130], "bonded_neighbours_Å": {"Ga3": "H125 1.55, N17 1.99, N15 2.03, N13 2.03", "Ga6": "C126 1.96, N17 2.01, N20 2.04, N16 2.04", "H125": "Ga3 1.55", "C126": "H129 1.09, H128 1.09, H127 1.09, Ga6 1.96"}, "bader_charges_e": {"Ga3": 1.49, "Ga6": 1.53, "H125": -0.37, "C126": -0.42}, "gap_eV": {"r²SCAN+rVV10": 2.99, "HSE06-D3(BJ)": 3.84}, "band_edges_from_the_vacuum_eV": {"r²SCAN+rVV10": {"highest_filled": -7.13, "lowest_empty": -4.14}, "HSE06-D3(BJ)": {"highest_filled": -7.65, "lowest_empty": -3.81}}, "dipole_e_Å": 0.62}, {"state": "the path's start", "is": "a minimum", "energy_eV": 0.0, "lengths_Å": {"C126–H125": 3.33, "Ga6–C126": 1.96, "Ga3–H125": 1.55}}, {"state": "the saddle", "is": "a saddle", "energy_eV": 2.53, "lengths_Å": {"C126–H125": 1.38, "Ga6–C126": 2.17, "Ga3–H125": 1.94}, "angles_deg": {"Ga6–C126–H125": 72, "Ga3–H125–C126": 169}, "imaginary_wavenumber_per_cm": 1150, "stiff_vibrations_per_cm": [1415, 1439, 1465, 2822, 3061, 3141], "bonded_neighbours_Å": {"Ga3": "H125 1.94, N17 2.14, N13 2.15, N15 2.16", "Ga6": "N17 1.92, N16 1.98, N20 2.00, C126 2.17", "H125": "C126 1.38, Ga3 1.94", "C126": "H128 1.09, H129 1.09, H127 1.11, H125 1.38, Ga6 2.17"}, "bader_charges_e": {"Ga3": 0.86, "Ga6": 1.62, "H125": 0.08, "C126": -0.43}, "gap_eV": {"r²SCAN+rVV10": 1.17, "HSE06-D3(BJ)": 1.72}, "dipole_e_Å": 0.8}, {"state": "the path's end", "is": "a minimum", "energy_eV": 1.84, "lengths_Å": {"C126–H125": 1.1, "Ga6–C126": 2.83, "Ga3–H125": 2.78}, "stiff_vibrations_per_cm": [1320, 1359, 1540, 1549, 2951, 3053, 3106, 3163], "bonded_neighbours_Å": {"Ga3": "N15 2.23, N13 2.26, N17 2.30", "Ga6": "N17 1.87, N16 1.93, N20 1.94", "H125": "C126 1.10", "C126": "H129 1.09, H128 1.09, H127 1.10, H125 1.10"}, "bader_charges_e": {"Ga3": 0.65, "Ga6": 1.62, "H125": 0.0, "C126": -0.06}, "gap_eV": {"r²SCAN+rVV10": 1.02, "HSE06-D3(BJ)": 1.54}, "dipole_e_Å": 0.76}, {"state": "the surface after the step", "is": "a minimum", "bonded_neighbours_Å": {"Ga3": "N13 2.25, N17 2.26, N15 2.27", "Ga6": "N17 1.87, N16 1.93, N20 1.93"}, "bader_charges_e": {"Ga3": 0.65, "Ga6": 1.59}, "gap_eV": {"r²SCAN+rVV10": 0.99, "HSE06-D3(BJ)": 1.5}, "band_edges_from_the_vacuum_eV": {"r²SCAN+rVV10": {"highest_filled": -5.2, "lowest_empty": -4.21}, "HSE06-D3(BJ)": {"highest_filled": -5.38, "lowest_empty": -3.88}}, "dipole_e_Å": 0.58}, {"state": "the leaving gas", "is": "a molecule of CH₄", "lengths_Å": {"C126–H125": 1.09}, "bonded_neighbours_Å": {"H125": "C126 1.09", "C126": "H125 1.09, H128 1.09, H129 1.09, H127 1.09"}, "bader_charges_e": {"H125": -0.01, "C126": 0.02}, "homo_lumo_gap_eV": {"r²SCAN+rVV10": 9.74, "HSE06-D3(BJ)": 10.18}}]}, "structures": {"about": "Positions in Å of the reacting groups and the atoms that hold them, with the vacuum along +z. The slab is periodic in its plane, so two bonded atoms may be printed a cell apart. The minima and saddles are r²SCAN+rVV10's.", "the path's start": "Ga3 0.95 1.66 16.40; Ga6 3.75 3.27 16.43; N13 1.88 0.00 15.68; N15 -0.94 1.63 15.68; N16 4.73 1.64 15.69; N17 1.89 3.27 15.69; N20 4.73 4.90 15.69; H125 0.91 1.62 17.95; C126 3.79 3.24 18.39; H127 4.81 3.35 18.76; H128 3.18 4.05 18.80; H129 3.38 2.30 18.76", "the saddle": "Ga3 1.03 1.68 16.64; Ga6 3.69 3.25 16.24; N13 1.89 -0.04 15.68; N15 -0.93 1.63 15.73; N16 4.72 1.64 15.68; N17 1.88 3.35 15.61; N20 4.72 4.88 15.72; H125 2.44 2.34 17.79; C126 3.52 2.96 18.39; H127 4.45 3.57 18.30; H128 2.87 3.54 19.04; H129 3.87 2.05 18.89", "the path's end": "Ga3 0.92 1.62 16.83; Ga6 3.75 3.28 16.01; N13 1.89 -0.07 15.69; N15 -1.01 1.61 15.70; N16 4.72 1.64 15.70; N17 1.91 3.35 15.68; N20 4.75 4.91 15.69; H125 2.97 2.80 18.29; C126 3.82 3.24 18.84; H127 4.56 3.75 18.22; H128 3.40 3.97 19.52; H129 4.33 2.44 19.37"}, "run_times": ["relaxations with the learned potential PET-MAD and D3(BJ) (129 atoms): 43 s on 8 vCPUs (AMD EPYC).", "search for the step's paths with the learned potential PET-MAD and D3(BJ) (129 atoms): 1,107 s on 16 vCPUs (Intel Xeon).", "r²SCAN+rVV10 relaxation in our DFT code, with the learned potential PET-MAD choosing the steps, 3 runs (124 to 129 atoms): 147 to 310 s each on 16 vCPUs (AMD EPYC, Intel Xeon 6975P-C).", "r²SCAN+rVV10 single point in our DFT code, with a search for lower electronic states, 7 runs (124 to 129 atoms): 191 to 477 s each on 16 vCPUs (AMD EPYC, Intel Xeon).", "r²SCAN+rVV10 search for saddles and their ends in our DFT code, with the learned potential PET-MAD choosing the steps (129 atoms): 2,877 s on 16 vCPUs (Intel Xeon).", "r²SCAN+rVV10 relaxation of a molecule in our DFT code, with the learned potential PET-MAD choosing the steps (5 atoms): 34 s on 8 vCPUs (Intel Xeon).", "r²SCAN+rVV10 single point of a molecule in our DFT code, with a search for lower electronic states (5 atoms): 37 s on 8 vCPUs (Intel Xeon).", "rev-vdW-DF2 single point of a molecule in our DFT code, with a search for lower electronic states (5 atoms): 21 s on 8 vCPUs (Intel Xeon).", "RPBE single point of a molecule in our DFT code, with a search for lower electronic states (5 atoms): 13 s on 8 vCPUs (Intel Xeon).", "HSE06-D3(BJ) single point of a molecule in our DFT code, with a search for lower electronic states (5 atoms): 25 s on 8 vCPUs (Intel Xeon).", "rev-vdW-DF2 single point in our DFT code, with a search for lower electronic states (129 atoms): 232 s on 16 vCPUs (Intel Xeon).", "RPBE single point in our DFT code, with a search for lower electronic states (129 atoms): 95 s on 16 vCPUs (AMD EPYC).", "HSE06-D3(BJ) single point in our DFT code, with a search for lower electronic states (129 atoms): 2,363 s on 16 vCPUs (Intel Xeon).", "rev-vdW-DF2 single points on 3 structures in our DFT code, with a search for lower electronic states (129 atoms): 580 s on 16 vCPUs (AMD EPYC).", "RPBE single points on 3 structures in our DFT code, with a search for lower electronic states (129 atoms): 1,088 s on 16 vCPUs (Intel Xeon).", "HSE06-D3(BJ) single points on 3 structures in our DFT code, with a search for lower electronic states (129 atoms): 5,714 s on 16 vCPUs (Intel Xeon).", "r²SCAN+rVV10 force constants by finite differences in our DFT code, 4 runs (124 to 129 atoms): 1,523 to 1,893 s each on 16 vCPUs (AMD EPYC, Intel Xeon).", "r²SCAN+rVV10 force constants by finite differences in our DFT code (5 atoms): 147 s on 8 vCPUs (Intel Xeon)."]}